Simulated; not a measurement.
{"formula": "NbI3", "space_group": "C2/m", "property": "phonon spectrum", "method": {"name": "harmonic phonons by finite displacements in r²SCAN+rVV10", "program": "Our DFT code for the forces and phonopy 4.13 for the interpolation, with our own scripts for the force constants and sums", "known_error": "In our tests of r²SCAN, 11 of 136 crystals with a measured structure had an imaginary mode, and in 7 crystals whose lowest mode was at 20i to 73i cm⁻¹, VASP's lay within 9 cm⁻¹ of it."}, "notes": ["The force constants are from frozen waves at 6 distinct wavevectors, on a superlattice that is at least 12 Å across.", "The LO–TO splitting is from Born charges and ε∞ found by perturbation theory in our DFT code with PBEsol+U, on the crystal as relaxed in PBEsol+U, with a U of 3.5 eV on Nb, so the longitudinal modes and the highest frequency are less sure than the rest.", "The optical frequencies at Γ are without the shift of the longitudinal modes.", "The zone's boundary is listed only where a wave doubles the cell.", "The dispersion's lines are in the reciprocal axes of the conventional cell, and run from Γ up to the wave that doubles the primitive cell. A point with * is interpolated, which is least sure for the lowest branches, and can make a real mode imaginary. At ζ = 0 the longitudinal modes have their shift for that direction.", "A negative frequency is an imaginary one.", "Wavevectors q are in the reciprocal axes of the conventional cell. After ≡ comes the shortest equivalent one.", "The values leave out spin–orbit coupling.", "The remaining notes are on the crystal's structure and ground state.", "Without a U, the gap in r²SCAN+rVV10 of a compound with moments on an open d shell can be several times too narrow.", "r²SCAN+rVV10 can choose the wrong magnetic order, or give one to a crystal that really has none."], "caution": "Some of these results are doubtful; see the notes after them.", "structure": {"cell": {"a": 7.213, "b": 12.468, "c": 6.467, "beta": 90.59}, "sites": [["Nb", "2a", 0, 0, 0], ["Nb", "2c", 0, 0, 0.5], ["I", "4i", 0.3247, 0, 0.2477], ["I", "8j", 0.1627, 0.1624, 0.7489]], "relaxed_in": "r²SCAN+rVV10", "starting_structure": "a calculated one from the Materials Project"}, "values": {"has_imaginary_modes": true, "most_imaginary_frequency_cm-1": -102, "most_imaginary_at": "q = (1, 0, 0) ≡ (0, 1, 0)", "highest_frequency_cm-1": 212, "optical_frequencies_at_gamma_cm-1": [-99, 41, 60, 61, 63, 64, 64, 77, 78, 83, 96, 124, 125, 130, 146, 153, 154, 158, 162, 197, 197], "highest_longitudinal_frequency_at_gamma_cm-1": 208, "frequencies_at_zone_boundary_cm-1": {"q = (1, 0, 0) ≡ (0, 1, 0)": [-102, 23, 26, 26, 38, 54, 60, 64, 66, 67, 74, 80, 83, 94, 121, 124, 129, 143, 152, 155, 158, 162, 203, 212], "q = (1/2, 1/2, 0)": [-102, 22, 26, 27, 38, 54, 60, 64, 66, 68, 80, 80, 84, 92, 121, 125, 129, 143, 152, 154, 158, 163, 203, 212], "q = (0, 0, 1/2)": [31, 31, 33, 33, 54, 54, 55, 55, 76, 76, 79, 79, 100, 100, 110, 110, 128, 128, 179, 179, 181, 181, 185, 185], "q = (1/2, 1/2, 1/2)": [39, 39, 40, 40, 45, 45, 51, 51, 73, 73, 76, 76, 102, 102, 113, 113, 128, 128, 177, 177, 180, 180, 183, 183], "q = (1, 0, 1/2) ≡ (0, 1, 1/2)": [39, 39, 40, 40, 43, 44, 52, 52, 69, 71, 78, 79, 101, 103, 110, 113, 128, 129, 175, 177, 180, 181, 182, 183]}, "dispersion_cm-1": {"(ζ, 0, 0)": {"ζ = 0": [-99, 0, 0, 0, 41, 60, 61, 63, 64, 64, 77, 78, 83, 96, 124, 125, 130, 146, 153, 154, 159, 162, 197, 208], "ζ = 1/4*": [-100, 14, 15, 23, 36, 57, 61, 63, 64, 67, 77, 80, 83, 95, 123, 125, 130, 144, 153, 154, 158, 162, 200, 209], "ζ = 1/2*": [-102, 22, 24, 31, 35, 53, 61, 63, 65, 69, 75, 82, 83, 93, 121, 125, 129, 142, 153, 154, 158, 163, 205, 210], "ζ = 2/3*": [-103, 23, 25, 34, 34, 53, 62, 62, 67, 68, 74, 82, 83, 93, 121, 125, 129, 142, 153, 155, 158, 162, 208, 208], "ζ = 3/4*": [-103, 23, 25, 32, 36, 53, 61, 62, 67, 68, 74, 82, 83, 94, 121, 124, 129, 142, 153, 155, 158, 162, 206, 210], "ζ = 1": [-102, 23, 26, 26, 38, 54, 60, 64, 66, 67, 74, 80, 83, 94, 121, 124, 129, 143, 152, 155, 158, 162, 203, 212]}, "(0, ζ, 0)": {"ζ = 0": [-99, 0, 0, 0, 41, 60, 61, 63, 64, 64, 77, 78, 83, 96, 124, 125, 130, 146, 153, 154, 159, 162, 197, 208], "ζ = 1/4*": [-100, 8, 9, 14, 39, 59, 61, 63, 64, 65, 77, 79, 83, 96, 123, 125, 130, 145, 153, 154, 158, 162, 198, 209], "ζ = 1/2*": [-101, 15, 17, 26, 34, 57, 62, 62, 65, 66, 77, 80, 81, 95, 122, 125, 130, 144, 153, 154, 158, 162, 200, 210], "ζ = 3/4*": [-102, 20, 22, 30, 35, 55, 60, 64, 66, 67, 75, 80, 82, 94, 121, 124, 129, 143, 152, 155, 158, 162, 202, 211], "ζ = 1": [-102, 23, 26, 26, 38, 54, 60, 64, 66, 67, 74, 80, 83, 94, 121, 124, 129, 143, 152, 155, 158, 162, 203, 212]}, "(0, 0, ζ)": {"ζ = 0": [-99, 0, 0, 0, 41, 60, 61, 63, 64, 64, 77, 78, 83, 96, 124, 125, 130, 146, 153, 156, 159, 188, 197, 197], "ζ = 1/8*": [-88, 6, 7, 20, 42, 57, 58, 64, 64, 65, 79, 79, 86, 97, 122, 122, 128, 144, 156, 159, 161, 190, 196, 196], "ζ = 1/4*": [-55, 13, 14, 38, 45, 51, 51, 62, 66, 68, 81, 81, 91, 100, 115, 119, 124, 140, 163, 165, 167, 192, 192, 193], "ζ = 3/8*": [22, 23, 37, 42, 42, 50, 51, 58, 70, 74, 80, 81, 95, 102, 109, 114, 123, 134, 172, 173, 175, 186, 188, 192], "ζ = 1/2": [31, 31, 33, 33, 54, 54, 55, 55, 76, 76, 79, 79, 100, 100, 110, 110, 128, 128, 179, 179, 181, 181, 185, 185]}}, "density_of_states": {"bin_width_cm-1": 20, "percent_of_modes": [1, 13, 13, 16, 10, 7, 10, 6, 11, 7, 3], "percent_imaginary": 3.0}, "mean_frequency_cm-1": null, "zero_point_energy_meV_per_atom": null, "vibrational_entropy_J_per_K_mol_atoms": null, "isochoric_heat_capacity_J_per_K_mol_atoms": null}, "ground_state": {"method": "r²SCAN+rVV10", "program": "our DFT code", "energy_above_hull_meV_per_atom": 39, "magnetic_order": "antiferromagnetic"}, "notes_on_the_results": {"notes": ["There are imaginary modes at 3 of the 6 wavevectors that were calculated. The lowest calculated mode is 102i cm⁻¹ at the zone-boundary point q = (1, 0, 0) ≡ (0, 1, 0). It has 79% of its kinetic energy on Nb and 21% on I. Nb moves furthest. So the crystal would distort at 0 K, unless zero-point motion prevents it. Heat can make such a structure stable, which harmonic phonons can't show.", "The sums over the modes don't count as values, since they need every mode to be real. With every imaginary mode, which is 3.0% of all, taken as a real one of the same size, the sums over the zone give a mean frequency of 100 cm⁻¹, a zero-point energy of 18.6 meV per atom, and at 298 K an entropy of 47.8 and a heat capacity of 24.3 J/(K·mol of atoms). The lowest gap in the spectrum runs from 145 to 152 cm⁻¹.", "The forces are those of its calculated antiferromagnetic order at 0 K.", "The remaining notes are on the crystal's structure and ground state.", "In its magnetic order, a distortion strains the crystal by up to 0.3%, which is averaged out in the structure that is given."]}, "run_times": {"this_property": ["Our DFT code, r²SCAN+rVV10 single point, 64 runs (spin-polarised): from 62 s (16 atoms, 120 k-points) to 6.2 min (32 atoms, 60 k-points) on 16 vCPUs (AMD EPYC), summing to 2.9 h.", "Our DFT code, PBEsol+U single point, 4 runs (16 atoms, spin-polarised): from 11 s (8 k-points, light settings) to 24 s (16 k-points) on 4 vCPUs (AMD EPYC), summing to 72 s.", "Our DFT code, PBEsol+U search for the lowest filling of the orbitals, 2 runs (16 atoms, 4 k-points, spin-polarised, light settings): 12 s to 3.1 min each on 4 vCPUs (AMD EPYC).", "Our DFT code, PBEsol+U relaxation, 2 runs (16 atoms, spin-polarised): 30 s (16 k-points, 8 steps) and 35 s (64 k-points, 2 steps) on 16 vCPUs (AMD EPYC).", "Our DFT code, PBEsol+U single point with band energies, 2 runs (16 atoms, 64 k-points, spin-polarised): 30 s (bands at 33 k-points) and 99 s (bands at 100 k-points) on 16 vCPUs (AMD EPYC).", "Our DFT code, PBEsol+U DFPT permittivity and Born charges with their ground state (16 atoms, 32 k-points, 192-point k-mesh for the field's response in a reduced basis, spin-polarised): 8.2 min on 32 vCPUs (Intel Xeon).", "phonopy, phonon spectrum and thermal properties from given force constants (8 atoms): 3 s on 4 vCPUs (AMD EPYC).", "phonopy, phonon density of states from given force constants (8 atoms): 2 s on 4 vCPUs (AMD EPYC).", "phonopy, phonon dispersion from given force constants (8 atoms): 2 s on 4 vCPUs (AMD EPYC).", "Together these used 52 vCPU-hours."]}}